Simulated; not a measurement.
{"formula": "Zr2FeAg", "space_group": "P4/mmm", "property": "magnetocrystalline anisotropy and orbital moments", "method": {"name": "r²SCAN with spin–orbit coupling, in the projected form, by second variation, summed by tetrahedra", "program": "dft", "known_error": "On 20 ferromagnetic metals in our tests, given their measured structures and orders, it had the measured easy direction for 16 and the anisotropy constant within a factor of two for 10, but another order can reverse its sign. r²SCAN has no unique form for spins that can tilt. On 60 random magnets with small cells, in the DFT code but with smearing, older PAW data and coarser k-meshes, the spin–orbit part in its multicollinear form, which we trust less, differed from the projected form's by a median of 21%, and had the other sign for 6. In the projected form, second variation came within 10% of self-consistent runs for 56 of the 58 of those that had both."}, "notes": ["The anisotropy is for 0 K, and includes the dipolar energy. We haven't tested the orbital moments against measurements.", "The remaining notes are on the crystal's structure and ground state.", "r²SCAN puts the magnetic metals Cr, Fe and Co too low in energy beside many of their compounds, so one that has been made can seem unstable, most of all where that element is among its competing phases.", "r²SCAN can give a metal moments that are too large, or that the real one lacks, and can choose the wrong order."], "values": {"anisotropy_constant_MJ_per_m3": -0.098, "anisotropy_energy_meV_per_magnetic_atom": -0.045, "easy_plane_at_right_angles_to": "c", "direction_is_clear_of_the_k_point_error": true, "orbital_moments_μB": {"spins along c": {"Zr": -0.017, "Fe": 0.042}, "spins along a": {"Zr": -0.017, "Fe": 0.037}}}, "structure": {"cell": {"a": 3.236, "c": 7.049}, "sites": [["Zr", "2g", 0, 0, 0.2208], ["Fe", "1c", 0.5, 0.5, 0], ["Ag", "1d", 0.5, 0.5, 0.5]], "relaxed_in": "r²SCAN", "starting_structure": "a calculated one from the Alexandria database"}, "ground_state": {"method": "r²SCAN", "program": "dft", "energy_above_hull_meV_per_atom": 95, "magnetic_order": "antiferromagnetic"}, "notes_on_the_results": {"notes": ["In the calculated order, spins are parallel out to 6.47 Å, and opposed in all of the Fe–Fe pairs at 7.05 Å and in none at 7.24 Å. The real crystal's pattern can be another.", "Spin–orbit coupling is added to the collinear state by second variation. In r²SCAN the spin moments within atomic spheres are Zr ±0.35, Fe ±1.94 μB. The magnetic atoms are taken to be those of Fe.", "The spins lie in the plane at right angles to c. Along c they cost 0.045 meV per magnetic atom more, so K = −0.098 MJ/m³, to within about 0.020 from the k-points and how they are summed.", "In meV per magnetic atom, the energy along a less that along c is made of −0.0115 from spin–orbit coupling in second variation with smearing, −0.0184 from removing the smearing and −0.0153 from the dipolar fields between the atoms (without a sample's shape). Half the change in each element's spin–orbit energy is Zr −0.0030, Fe −0.0252, Ag +0.0189. That splits what two elements cause together equally between them, and would add up to the first part if second order were exact. The shares leave out what removing the smearing adds, so they are at best a rough guide to which element causes the anisotropy.", "Orbital moments are means over a site's atoms, projected on orthogonalised (Löwdin) atomic orbitals, in second variation, and positive where parallel to the atom's spin.", "The dipolar part is summed over the spin density of the run without spin–orbit coupling. It leaves out each atom's field on itself, taking an atom to be all the points that lie nearest to it. With touching spheres as the atoms, it would be −0.0151 meV per magnetic atom, in place of −0.0153.", "In its projected form, r²SCAN sees the spin density only along the direction that is being tested, so a tilt of the spins away from that direction has no exchange field.", "The finest k-mesh has 2,304 points. The directions' energies are summed on it by tetrahedra, which have no smearing but converge more slowly with the k-mesh. The density, the spin and orbital moments and the elements' shares have a Gaussian smearing of 0.1 eV. The PAW data and the cutoff, of 561 eV, are the defaults of the DFT code."]}, "run_times": {"this_property": ["r²SCAN single point (8 atoms, 288 k-points, spin-polarised): 22 s on 4 vCPUs (Intel Xeon).", "NumPy and SciPy, dipolar sum over the spin density: 4 s on 4 vCPUs (Intel Xeon).", "r²SCAN single point with force-theorem magnetic anisotropy, continued from the converged state (8 atoms, 288 k-points, 2,304-point k-mesh for the non-self-consistent bands, spin-polarised): 2.5 min on 4 vCPUs (Intel Xeon).", "Together these used 12 vCPU-minutes."]}}